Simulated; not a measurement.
{"formula": "ZnCr2S4", "space_group": "Fd-3m", "property": "relaxed structure and ground state", "method": {"name": "MS2", "program": "VASP 6.6.1", "in_general": "The crystal is relaxed with density functional theory in VASP, a plane-wave PAW code, using MS2, a meta-GGA functional, with spin. DFT starts from a learned potential's guess (PET-MAD or PET-OMat) where that lies near the starting structure, and from the starting structure too where the guess goes far. A few collinear magnetic orders are tried wherever a moment survives, and the relaxation keeps the starting symmetry unless such an order lowers it. All this is at 0 K, for perfectly ordered crystals, without zero-point energy, spin–orbit coupling, a Hubbard U or long-range dispersion forces. VASP gives the energies, forces and stresses, and our own optimiser moves the atoms and the cell, with the stress corrected for the finite cutoff. In our tests, runs on one structure settled in states up to 0.17 eV per atom apart, and volumes were up to 8% too small."}, "values": {"volume_Å3_per_atom": 17.76, "density_g_per_cm3": 3.98, "formation_energy_eV_per_atom": -0.992, "band_gap_eV": 1.56, "least_direct_gap_eV": 1.56, "magnetic_order": "antiferromagnetic", "net_spin_moment_μB_per_formula_unit": 0.0, "largest_atomic_spin_moment_μB": 2.63}, "structure": {"origin_choice": 2, "cell": {"a": 9.982}, "sites": [["Zn", "8a", 0.125, 0.125, 0.125], ["Cr", "16d", 0.5, 0.5, 0.5], ["S", "32e", 0.2594, 0.2594, 0.2594]], "relaxed_in": "MS2", "starting_structure": "a measured one from the Crystallography Open Database", "before_relaxation": {"space_group": "Fd-3m", "origin_choice": 2, "cell": {"a": 9.974}, "sites": [["Zn", "8a", 0.125, 0.125, 0.125], ["Cr", "16d", 0.5, 0.5, 0.5], ["S", "32e", 0.2596, 0.2596, 0.2596]]}}, "measured": ["Measured at an unlisted temperature: a = 9.974 Å (Wittlinger et al., Physics and Chemistry of Minerals, 1997; COD 9006521). The relaxed volume is 0.2% larger. In the measured cell, the relaxed fractional coordinates put every atom within 0.01 Å of its measured place."], "notes_on_the_results": {"notes": ["Relaxed ZnCr₂S₄: space group Fd-3m, 14 atoms in the primitive cell, 17.76 Å³ per atom, 3.98 g/cm³", "Neighbours: Zn has 4 S at 2.32 Å [ZnS₄ tetrahedron]. Cr has 6 S at 2.41 Å [CrS₆ octahedron, angles 85 to 95°]. S has 1 Zn at 2.32 Å and 3 Cr at 2.41 Å. The shortest Cr–Cr distance is 3.53 Å.", "Formation energy: −0.992 eV per atom, from hcp Zn (space group P6_3/mmc), antiferromagnetic bcc Cr (space group Im-3m) and orthorhombic S₈ (space group Fddd).", "Magnetism: antiferromagnetic, with no net moment. Spins are opposed in 1/3 of the Cr–Cr pairs at 3.53 Å. The spins form (100) layers 2.5 Å apart, two up and two down. The moments within atomic spheres, whose radii are about 0.4 of each atom's shortest bond and so grow with it, are Cr ±2.63; S ±0.03 and 0.00 μB.", "This is the lowest state found from six collinear starts. On the structure relaxed from parallel spins, rougher runs with fewer k-points give the states these energies in meV per Cr, by the share of Cr–Cr pairs that are opposed: this order (1/3 at 3.53 Å and 2/3 at 6.12 Å), −4.8; parallel, 0; 2/3 at 3.53 Å and 1/3 at 6.12 Å, +1.7; half at 3.53 Å and half at 6.12 Å, +6.3. With each relaxed and with the full k-points, this state lies 6.0 meV per Cr below parallel spins. The list leaves out further states, from +8.5 up.", "This order strains the crystal by up to 0.3% and shifts atoms by up to 0.01 Å, which is averaged out in the structure above.", "Band gap (MS2): 1.56 eV, direct. That is in the zone of the magnetic cell, which is twice as large as the crystal's primitive cell and folds its bands."]}, "run_times": {"this_calculation": ["VASP, MS2 single point, 5 runs (14 atoms, light settings): from 4.4 min (4×4×4 k-mesh) to 12 min (4×4×4 k-mesh, spin-polarised) on 4 vCPUs, summing to 38 min.", "VASP, MS2 single point, 6 runs (spin-polarised): from 4.1 min (14 atoms, 5×5×5 k-mesh) to 14 min (28 atoms, 32 k-points, light settings) on 16 vCPUs, summing to 50 min.", "The learned potential PET-OMat, finite-difference Hessian to precondition DFT's relaxation, 2 runs: 9 s (28 atoms) and 10 s (14 atoms) on 4 vCPUs.", "VASP, MS2 relaxation, 2 runs (spin-polarised, 3 steps): 10 min (14 atoms, 4×4×4 k-mesh) and 50 min (28 atoms, 18 k-points) on 16 vCPUs (AMD EPYC).", "VASP, MS2 single point with band energies (28 atoms, 54 k-points, bands at 40 k-points, spin-polarised): 35 min on 16 vCPUs (Intel Xeon).", "Together these used 41 vCPU-hours."]}}